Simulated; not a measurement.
{"formula": "Y10Bi3Sb3", "space_group": "P-62m", "property": "Bader charges", "method": {"name": "r²SCAN+rVV10, with Bader's analysis of the density", "program": "our DFT code", "known_error": "In our tests on over 100 crystals, our DFT code's and VASP's mean charges of an element differed by 0.01 e in the median, and by about 0.3 e at most, in perchlorates, where our DFT code's match a calculation with all the electrons."}, "notes": ["Sites are numbered by element in the order of the structure's list, and are given only where an element's atoms differ by 0.05 e or more.", "A Bader charge is not an oxidation state: in a salt it's usually smaller, and in an alloy it also counts how the atoms share the space.", "Our own script averages the atoms' charges, and gives any maximum of the density on a bond between two like atoms of a non-metal or metalloid to those atoms.", "Electrons between the atoms, as in an electride, count as an atom's unless the density has a maximum there.", "The values leave out spin–orbit coupling."], "caution": "The crystal's structure or ground state is in some doubt; see the notes after the results.", "values": {"mean_charges_e": {"Y": 1.25, "Bi": -2.02, "Sb": -2.14}, "charges_of_unlike_sites_e": {"Y1": 1.2, "Y2": 1.31, "Y3": 1.24}, "mean_basin_volumes_Å3": {"Y": 20.4, "Bi": 40.9, "Sb": 40.4}}, "structure": {"cell": {"a": 9.037, "c": 6.338}, "sites": [["Y", "3f", 0.2468, 0, 0], ["Y", "3g", 0.7521, 0, 0.5], ["Y", "4h", "1/3", "2/3", 0.2539], ["Bi", "3f", 0.6112, 0, 0], ["Sb", "3g", 0.3863, 0, 0.5]], "relaxed_in": "r²SCAN+rVV10", "starting_structure": "a calculated one from the Alexandria database"}, "ground_state": {"method": "r²SCAN+rVV10", "program": "our DFT code", "energy_above_hull_meV_per_atom": 3, "magnetic_order": "ferromagnetic", "kind_of_order_is_decided_in_this_method": false}, "notes_on_the_results": {"notes": ["The remaining notes are on the crystal's structure and ground state.", "The magnetic order is undecided, since the lowest states are too close to rank with confidence. DFT often gives a metal weak moments that the real one lacks, so this one's may not be real."]}, "run_times": {"this_property": ["Our DFT code, r²SCAN+rVV10 single point with Bader charges (16 atoms, 288 k-points, spin-polarised): 1.9 min on 16 vCPUs (AMD EPYC)."]}}